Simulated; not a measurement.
{"material": "Hf₂Si on InAlAs₂(110)", "family": "metallic compounds on III–V and II–VI semiconductors", "design": {"semiconductor": "InAlAs2", "face": "(110)", "contact": "Hf2Si"}, "name": "Hf₂Si on InAlAs₂(110)", "semiconductor": "InAlAs2", "semiconductor_face": "(110)", "contact": "Hf2Si", "contact_structure": "CuAl₂ type", "contact_space_group": "I4/mcm", "spin": "none, so any magnetic order is left out", "terminating_element": null, "segregated_element": null, "method": "Periodic cells of alternating semiconductor and contact, each with two interfaces and its own orientation of the contact, which takes the strain. The learned potential PET-MAD chose each cell's endings and arrangement. Our DFT code then relaxed all but the semiconductor's middle in r²SCAN (PAW, 480 eV). A barrier joins r²SCAN's Fermi level to the bulk's HSE06 band edges through the electrostatic potential in that middle, with spin–orbit coupling in the valence edge. It and the interface energy are means of the cell's two interfaces. The interface energy is against the bulk semiconductor and the strained contact, whose strain energy is the learned potential's, at the chemical potentials given, which are in the middle of any range that is left free, and against the pure element for any added atoms. That with no reservoir has each cell at the potentials that favour it least, of those that the two crystals allow with the difference between the two mixed elements held as given. A relaxation has settled once its forces are under 0.12 eV/Å and the next step promises under 0.03 eV, or once they are under 0.35 eV/Å and two steps have gained under 0.03 eV.", "check_against_measurements": {"summary": "This method failed its comparison with measurements on such contacts. Against 47 published barriers of cleanly laid contacts on III–V crystals, nearly all pure metals and two on an antimony-covered face, it was 0.30 eV off (root mean square), and 0.19 eV too low on average. The difference between two contacts on one crystal was 0.22 eV off, which is worse than the 0.17 eV of predicting none, though the difference between two semiconductors under one metal did beat that. These compounds, the ordered alloys and interface energies are unchecked. So these values are this method's, and aren't known to be a real contact's.", "properties": {}}, "notes": ["arsenic's chemical potential is against its layers as r²SCAN relaxed them, which lie much further apart than in grey arsenic", "every interface is clean and at 0 K; the search lets the outer 3 to 4 Å of each crystal mix, which for a reactive metal can take up most or all of the contact, as that may be only 11 Å thick", "the search is short and can miss the lowest arrangement, and the barriers have no image lowering or band bending", "the k-mesh is shifted to leave out the zone's centre, so states at a band's very edge aren't sampled; a negative barrier means that the Fermi level lies in the band, and its size is rough", "VASP supplied the band edges' small steps from the k-mesh to the true extrema, and the spin–orbit shift", "the two mixed elements' chemical potentials differ as the energies of formation of InAs and AlAs do, or as nearly as the contact allows", "InAlAs₂ is an ordered crystal, which stands for the alloy with equal parts"], "caution": "Some of these results are doubtful; see the notes after them.", "electron_barrier_eV": 0.42, "hole_barrier_eV": 0.94, "hse06_band_gap_eV": 1.36, "interface_energy_J_per_m2": 0.8, "interface_energy_with_no_reservoir_J_per_m2": 1.42, "values_are": "means over the cells", "cells_without_a_result": 0, "barrier_standard_error_eV": 0.14, "barrier_standard_error_is": "from the 0.14 eV by which such a contact's cells usually scatter", "chemical_potentials_against_the_elements_eV": {"In": -0.37, "Al": -0.85, "As": -0.37, "Hf": -0.59, "Si": -1.18}, "cells": [{"contact_face": "(100)", "contact_strains_percent": [3.6, -7.0], "area_angstrom2": 98.1, "formula": "Al20As49Hf45In23Si18", "electron_barrier_eV": 0.42, "hole_barrier_eV": 0.94, "interface_energy_J_per_m2": 0.8, "rough_electron_barriers_at_the_semiconductors_upper_and_lower_faces_from_the_field_in_its_middle_eV": [0.32, 0.51], "depth_of_the_deepest_atom_whose_bonding_differs_from_the_bulks_angstrom": 4.0, "k_mesh": [4, 2, 1], "largest_force_eV_per_angstrom": 0.029, "relaxation_settled": true, "thickest_mixed_layer_angstrom": 1.8, "contact_atoms": 63, "contact_atoms_over_3.6_angstrom_from_the_semiconductors": 31, "structure_from_the_learned_potential": {"lattice_angstrom": [[8.311, 0.0, 0.0], [0.0, 11.803, 0.0], [-0.308, 4.037, 35.647]], "species": ["Si", "Si", "Si", "Si", "Si", "Si", "Hf", "Hf", "Hf", "Hf", "Hf", "Hf", "Hf", "Hf", "Hf", "Hf", "Hf", "As", "As", "As", "As", "As", "As", "Hf", "As", "As", "As", "In", "In", "In", "In", "Al", "As", "Al", "Al", "Al", "As", "As", "As", "As", "As", "As", "As", "In", "In", "In", "In", "Al", "As", "Al", "As", "Al", "As", "Al", "As", "As", "As", "As", "As", "In", "In", "In", "In", "Al", "As", "Al", "As", "Al", "As", "Al", "As", "As", "As", "As", "As", "In", "In", "In", "In", "Al", "As", "Al", "As", "Al", "As", "Al", "As", "As", "As", "In", "As", "As", "In", "In", "In", "As", "Al", "Al", "Al", "Al", "As", "As", "As", "In", "As", "As", "As", "In", "As", "Hf", "Hf", "Hf", "Hf", "Hf", "Hf", "Hf", "In", "Hf", "Hf", "Si", "Si", "Si", "Si", "Si", "Si", "Hf", "Hf", "Hf", "Hf", "Hf", "Hf", "Hf", "Hf", "Hf", "Hf", "Hf", "Hf", "Si", "Si", "Si", "Si", "Si", "Si", "Hf", "Hf", "Hf", "Hf", "Hf", "Hf", "Hf", "Hf", "Hf", "Hf", "Hf", "Hf"], "cartesian_positions_angstrom": [[6.577, 3.414, -14.703], [7.928, 1.495, -14.689], [0.843, 11.261, -14.521], [2.269, 9.263, -14.484], [5.099, 5.281, -14.452], [3.712, 7.293, -14.43], [3.41, 11.597, -13.703], [0.78, 3.774, -13.66], [1.073, 6.923, -13.573], [6.327, 7.646, -13.48], [6.542, 11.31, -13.466], [4.285, 2.787, -13.46], [0.61, 9.71, -12.179], [6.674, 4.743, -12.232], [0.808, 1.008, -12.232], [3.499, 5.493, -12.149], [3.752, 8.871, -12.115], [6.545, 2.008, -11.841], [2.366, 3.05, -11.665], [6.31, 9.582, -11.491], [2.703, 11.201, -11.202], [1.729, 7.35, -11.042], [5.421, 6.787, -11.014], [7.636, 7.643, -9.908], [7.998, 4.777, -9.432], [3.961, 4.696, -9.34], [0.153, 10.179, -9.255], [5.988, 2.983, -9.349], [1.844, 3.243, -9.065], [2.602, 9.102, -9.054], [5.458, 9.886, -8.913], [0.058, 11.718, -7.321], [6.162, 7.417, -7.441], [4.284, 11.792, -7.246], [8.175, 5.923, -7.236], [4.129, 5.946, -7.255], [2.114, 1.289, -7.342], [6.32, 1.38, -7.307], [2.005, 7.212, -7.235], [8.311, 10.455, -5.194], [8.311, 4.554, -5.194], [4.156, 10.455, -5.194], [4.156, 4.554, -5.194], [6.233, 8.852, -5.194], [6.233, 2.951, -5.194], [2.078, 8.852, -5.194], [2.078, 2.951, -5.194], [8.311, 0.0, -3.117], [6.233, 7.249, -3.117], [8.311, 5.901, -3.117], [6.233, 1.348, -3.117], [4.156, 0.0, -3.117], [2.078, 7.249, -3.117], [4.156, 5.901, -3.117], [2.078, 1.348, -3.117], [8.311, 10.455, -1.039], [8.311, 4.554, -1.039], [4.156, 10.455, -1.039], [4.156, 4.554, -1.039], [6.233, 8.852, -1.039], [6.233, 2.951, -1.039], [2.078, 8.852, -1.039], [2.078, 2.951, -1.039], [8.311, 0.0, 1.039], [6.233, 7.249, 1.039], [8.311, 5.901, 1.039], [6.233, 1.348, 1.039], [4.156, 0.0, 1.039], [2.078, 7.249, 1.039], [4.156, 5.901, 1.039], [2.078, 1.348, 1.039], [8.311, 10.455, 3.117], [8.311, 4.554, 3.117], [4.156, 10.455, 3.117], [4.156, 4.554, 3.117], [6.233, 8.852, 3.117], [6.233, 2.951, 3.117], [2.078, 8.852, 3.117], [2.078, 2.951, 3.117], [8.311, 0.0, 5.194], [6.233, 7.249, 5.194], [8.311, 5.901, 5.194], [6.233, 1.348, 5.194], [4.156, 0.0, 5.194], [2.078, 7.249, 5.194], [4.156, 5.901, 5.194], [2.078, 1.348, 5.194], [8.212, 4.415, 7.177], [4.222, 4.387, 7.184], [2.092, 9.109, 7.072], [8.272, 10.548, 7.309], [4.217, 10.563, 7.351], [2.053, 2.906, 7.35], [6.242, 8.85, 7.368], [6.233, 2.745, 7.367], [2.039, 7.032, 8.562], [4.187, 5.939, 9.028], [8.23, 5.897, 9.09], [0.058, 11.747, 9.474], [4.173, 11.809, 9.528], [6.187, 7.338, 9.6], [6.281, 1.345, 9.613], [2.085, 1.478, 9.764], [2.062, 7.749, 10.954], [0.237, 4.771, 11.245], [0.318, 9.891, 11.24], [3.715, 5.155, 11.271], [6.509, 3.128, 11.663], [4.471, 10.628, 11.754], [2.062, 11.814, 12.147], [7.639, 7.201, 12.147], [4.748, 7.873, 12.151], [2.171, 3.085, 12.15], [1.855, 5.869, 13.356], [7.119, 9.876, 13.432], [4.59, 1.575, 13.428], [7.813, 1.112, 13.486], [2.17, 9.118, 13.443], [5.072, 5.091, 13.487], [6.166, 7.457, 14.417], [7.61, 5.488, 14.425], [2.092, 1.546, 14.461], [0.717, 3.558, 14.465], [4.71, 9.38, 14.556], [3.334, 11.314, 14.59], [3.294, 3.833, 15.414], [5.958, 11.726, 15.591], [0.442, 7.846, 15.427], [6.383, 3.091, 15.448], [0.763, 11.002, 15.51], [3.568, 7.044, 15.435], [0.832, 5.105, 16.709], [3.556, 1.148, 16.803], [6.34, 9.044, 16.751], [6.019, 5.821, 16.692], [0.482, 1.919, 16.762], [3.215, 9.766, 16.809], [0.637, 9.413, 17.774], [3.411, 5.451, 17.71], [6.177, 1.536, 17.803], [2.031, 7.432, 17.74], [4.8, 3.481, 17.731], [7.564, 11.387, 17.809], [4.635, 7.806, 18.786], [7.411, 3.874, 18.762], [1.833, 11.731, 18.874], [7.763, 7.071, 18.722], [2.194, 3.123, 18.825], [4.947, 10.997, 18.867], [2.229, 9.005, 20.078], [4.965, 5.092, 19.938], [7.678, 1.18, 20.128], [7.379, 9.781, 20.059], [1.888, 5.845, 20.025], [4.609, 1.901, 20.116]]}, "structure_relaxed_in_r2scan": {"lattice_angstrom": [[8.311, 0.0, 0.0], [0.0, 11.803, 0.0], [-0.22, 4.052, 35.75]], "species": ["Si", "Si", "Si", "Si", "Si", "Si", "Hf", "Hf", "Hf", "Hf", "Hf", "Hf", "Hf", "Hf", "Hf", "Hf", "Hf", "As", "As", "As", "As", "As", "As", "Hf", "As", "As", "As", "In", "In", "In", "In", "Al", "As", "Al", "Al", "Al", "As", "As", "As", "As", "As", "As", "As", "In", "In", "In", "In", "Al", "As", "Al", "As", "Al", "As", "Al", "As", "As", "As", "As", "As", "In", "In", "In", "In", "Al", "As", "Al", "As", "Al", "As", "Al", "As", "As", "As", "As", "As", "In", "In", "In", "In", "Al", "As", "Al", "As", "Al", "As", "Al", "As", "As", "As", "In", "As", "As", "In", "In", "In", "As", "Al", "Al", "Al", "Al", "As", "As", "As", "In", "As", "As", "As", "In", "As", "Hf", "Hf", "Hf", "Hf", "Hf", "Hf", "Hf", "In", "Hf", "Hf", "Si", "Si", "Si", "Si", "Si", "Si", "Hf", "Hf", "Hf", "Hf", "Hf", "Hf", "Hf", "Hf", "Hf", "Hf", "Hf", "Hf", "Si", "Si", "Si", "Si", "Si", "Si", "Hf", "Hf", "Hf", "Hf", "Hf", "Hf", "Hf", "Hf", "Hf", "Hf", "Hf", "Hf"], "cartesian_positions_angstrom": [[6.537, 3.437, -14.736], [7.878, 1.518, -14.701], [0.811, 11.285, -14.557], [2.237, 9.287, -14.516], [5.067, 5.306, -14.515], [3.683, 7.306, -14.481], [3.366, 11.597, -13.759], [0.744, 3.821, -13.704], [1.064, 6.958, -13.643], [6.304, 7.618, -13.525], [6.497, 11.34, -13.483], [4.307, 2.752, -13.44], [0.63, 9.749, -12.192], [6.636, 4.71, -12.265], [0.767, 1.085, -12.282], [3.507, 5.532, -12.206], [3.731, 8.885, -12.145], [6.511, 1.978, -11.752], [2.322, 3.139, -11.719], [6.33, 9.584, -11.513], [2.729, 11.283, -11.234], [1.689, 7.357, -11.118], [5.416, 6.836, -11.051], [7.623, 7.671, -9.938], [7.958, 4.815, -9.41], [3.932, 4.689, -9.344], [0.177, 10.128, -9.238], [5.965, 2.996, -9.334], [1.79, 3.261, -9.085], [2.579, 8.966, -9.09], [5.302, 9.841, -8.96], [0.087, 11.716, -7.337], [6.145, 7.441, -7.43], [4.337, 11.8, -7.266], [8.144, 5.94, -7.216], [4.134, 5.934, -7.26], [2.135, 1.298, -7.345], [6.355, 1.393, -7.296], [1.999, 7.171, -7.198], [8.311, 10.455, -5.194], [8.311, 4.554, -5.194], [4.156, 10.455, -5.194], [4.156, 4.554, -5.194], [6.233, 8.852, -5.194], [6.233, 2.951, -5.194], [2.078, 8.852, -5.194], [2.078, 2.951, -5.194], [8.311, 0.0, -3.117], [6.233, 7.249, -3.117], [8.311, 5.901, -3.117], [6.233, 1.348, -3.117], [4.156, 0.0, -3.117], [2.078, 7.249, -3.117], [4.156, 5.901, -3.117], [2.078, 1.348, -3.117], [8.311, 10.455, -1.039], [8.311, 4.554, -1.039], [4.156, 10.455, -1.039], [4.156, 4.554, -1.039], [6.233, 8.852, -1.039], [6.233, 2.951, -1.039], [2.078, 8.852, -1.039], [2.078, 2.951, -1.039], [8.311, 0.0, 1.039], [6.233, 7.249, 1.039], [8.311, 5.901, 1.039], [6.233, 1.348, 1.039], [4.156, 0.0, 1.039], [2.078, 7.249, 1.039], [4.156, 5.901, 1.039], [2.078, 1.348, 1.039], [8.311, 10.455, 3.117], [8.311, 4.554, 3.117], [4.156, 10.455, 3.117], [4.156, 4.554, 3.117], [6.233, 8.852, 3.117], [6.233, 2.951, 3.117], [2.078, 8.852, 3.117], [2.078, 2.951, 3.117], [8.311, 0.0, 5.194], [6.233, 7.249, 5.194], [8.311, 5.901, 5.194], [6.233, 1.348, 5.194], [4.156, 0.0, 5.194], [2.078, 7.249, 5.194], [4.156, 5.901, 5.194], [2.078, 1.348, 5.194], [8.201, 4.392, 7.166], [4.196, 4.393, 7.196], [2.075, 9.084, 7.092], [8.264, 10.551, 7.311], [4.203, 10.553, 7.333], [2.037, 2.888, 7.368], [6.24, 8.835, 7.401], [6.201, 2.725, 7.404], [2.009, 7.025, 8.616], [4.183, 5.938, 9.073], [8.194, 5.864, 9.09], [0.043, 11.767, 9.49], [4.074, 11.822, 9.5], [6.198, 7.311, 9.59], [6.235, 1.317, 9.666], [2.047, 1.538, 9.784], [2.114, 7.978, 10.915], [0.292, 4.806, 11.242], [0.221, 9.954, 11.278], [3.8, 5.202, 11.34], [6.604, 3.126, 11.726], [4.047, 10.192, 11.412], [2.086, 11.858, 12.207], [7.702, 7.233, 12.223], [4.76, 7.789, 12.265], [2.234, 3.155, 12.235], [1.91, 5.937, 13.365], [7.267, 9.835, 13.599], [4.619, 1.783, 13.556], [7.842, 1.165, 13.628], [2.181, 9.166, 13.51], [5.133, 5.079, 13.585], [6.222, 7.471, 14.524], [7.669, 5.524, 14.504], [2.13, 1.598, 14.552], [0.786, 3.622, 14.538], [4.774, 9.42, 14.574], [3.43, 11.387, 14.58], [3.322, 3.88, 15.513], [6.012, 11.76, 15.635], [0.48, 7.86, 15.51], [6.417, 3.132, 15.56], [0.84, 11.044, 15.592], [3.634, 7.075, 15.509], [0.898, 5.154, 16.795], [3.614, 1.196, 16.843], [6.398, 9.093, 16.805], [6.082, 5.85, 16.779], [0.536, 1.964, 16.83], [3.268, 9.808, 16.836], [0.692, 9.445, 17.838], [3.464, 5.5, 17.793], [6.22, 1.566, 17.872], [2.091, 7.475, 17.807], [4.842, 3.512, 17.821], [7.614, 11.424, 17.866], [4.688, 7.843, 18.85], [7.448, 3.905, 18.852], [1.886, 11.752, 18.934], [7.82, 7.115, 18.795], [2.259, 3.174, 18.901], [5.006, 11.04, 18.907], [2.271, 9.036, 20.141], [5.001, 5.12, 20.003], [7.728, 1.204, 20.181], [7.422, 9.815, 20.085], [1.935, 5.893, 20.102], [4.668, 1.931, 20.188]]}}], "notes_on_the_results": {"notes": ["in cell 1 the two interfaces together are rich in the semiconductor's anions, as the search could choose among a face's endings and add atoms; a real contact with fewer to draw on could have another barrier", "in its cell the two crystals have mixed, so the interface isn't abrupt: the barrier there is that of the mixed layer found, and not of the contact's own crystal and face, and the interface energy includes the heat of that reaction, as far as this thin cell and short search let it go", "the search could add or remove atoms at the chemical potentials given, as if from a reservoir, and the interface energy includes what that gained; had the two crystals been their only source, with pure elements left over or the alloy's proportions shifted, the same cells would give 1.42 J/m², or less if those elements reacted in turn"]}, "run_times": ["structure search with the learned potential PET-MAD (155 atoms): 791 s on 16 vCPUs (AMD EPYC).", "r²SCAN relaxation in our DFT code (155 atoms): 894 s on 16 vCPUs (AMD EPYC).", "r²SCAN single point in our DFT code (155 atoms): 1,284 s on 16 vCPUs (AMD EPYC)."]}